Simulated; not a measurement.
{"formula": "Ru", "space_group": "P6_3/mmc", "property": "relaxed structure and ground state", "method": {"name": "r²SCAN+D4", "program": "dft", "in_general": "The crystal is relaxed with density functional theory in a plane-wave PAW code, using r²SCAN+D4, with spin. That is r²SCAN, a meta-GGA functional, with the D4 correction for dispersion forces. DFT starts from a learned potential's guess (PET-MAD or PET-OMat) where that lies near the starting structure, and from the starting structure too where the guess goes far. A few collinear magnetic orders are tried wherever a moment survives, and the relaxation keeps the starting symmetry unless such an order lowers it. All this is at 0 K, for perfectly ordered crystals, without zero-point energy, spin–orbit coupling or a Hubbard U. D4 adds an attraction between pairs of atoms, whose strength goes by their elements, their numbers of neighbours and their estimated charges, and a term for triples. For many elements the pairs' strength can change abruptly with the number of neighbours, which put steps of up to 40 meV per atom in the energies of their measured crystals as we scaled the cells. Such steps turned up with Be, Na, Mg, K, Ca, Cr, Mn, Fe, Co, Ni, Rb, Sr, Tc, Ru, Pd, In, Sn, Cs, Ba, Eu, Re, Os, Tl and Pb, though seldom with some of them. Smaller ones, of up to about 7 meV per atom, also turned up with some of the other elements, most often Mo and W."}, "notes": ["The dispersion term of r²SCAN+D4 can change abruptly with an atom's number of neighbours. As we scaled measured crystals' cells, this put steps of up to 19 meV per atom in the energies of some with Ru. We didn't check this crystal or its elements' references for such a step. One could make its cell and energy wrong."], "values": {"volume_Å3_per_atom": 13.42, "density_g_per_cm3": 12.51, "formation_energy_eV_per_atom": 0.0, "band_gap_eV": 0.0, "magnetic_order": "none"}, "structure": {"cell": {"a": 2.699, "c": 4.255}, "sites": [["Ru", "2c", "1/3", "2/3", 0.25]], "relaxed_in": "r²SCAN+D4", "starting_structure": "a measured one from the Crystallography Open Database", "before_relaxation": {"space_group": "P6_3/mmc", "cell": {"a": 2.706, "c": 4.282}, "sites": [["Ru", "2c", "1/3", "2/3", 0.25]]}}, "measured": ["Measured at an unlisted temperature: a = 2.706 Å and c = 4.282 Å (Zapiski Vserossijskogo Mineralogicheskogo Obshchestva 127, 41, 1998; COD 9017842). The relaxed volume is 1.1% smaller."], "notes_on_the_results": {"notes": ["Relaxed Ru: space group P6_3/mmc, 2 atoms in the primitive cell, 13.42 Å³ per atom, 12.51 g/cm³", "Neighbours: Ru has 12 Ru (6 at 2.64 and 6 at 2.70 Å) [anticuboctahedron].", "Formation energy: 0.000 eV per atom, from hcp Ru (space group P6_3/mmc).", "Magnetism: no moments. No lower state came from starting with parallel spins.", "Band gap (r²SCAN+D4): none, so it is a metal. The density of states at the Fermi level, averaged over about 0.1 eV, is 0.77 per eV per atom."]}, "run_times": {"this_calculation": ["r²SCAN+D4 single point, 3 runs (2 atoms): from 2 s (2,560 k-points, light settings) to 6 s (2,560 k-points, spin-polarised, light settings) on 4 vCPUs, summing to 12 s.", "r²SCAN+D4 relaxation, 2 runs (2 atoms): 16 s (3,888 k-points, 5 steps) and 22 s (10,000 k-points, 4 steps) on 4 vCPUs (Intel Xeon).", "r²SCAN+D4 single point with band energies (2 atoms, 2,025 k-points, bands at 549 k-points): 4 s on 4 vCPUs (AMD EPYC).", "Together these used 3.6 vCPU-minutes."]}}